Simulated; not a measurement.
{"formula": "Y3Ga5", "space_group": "Cmcm", "property": "relaxed structure and formation energy", "method": {"name": "r²SCAN", "program": "dft", "known_error": "On alloys and other crystals with few anions or none in our tests, it missed measured formation enthalpies by 0.05 eV per atom and volumes by 1.5% on average. Its competing phases and elements may have used any of our builds. Put on one zero, their energies agreed within 0.13 meV per atom in nine of ten, but about one magnetic run in fifty ended in another state."}, "notes": ["A learned potential took the relaxation's first steps, and DFT finished it. No distortion of lower symmetry was looked for, except any that an order of spins or orbitals brings, so the crystal may be unstable against one.", "The hull is built from a list of measured and predicted phases of these elements, in the same method. Most of those were relaxed by a learned potential and then loosely by DFT, which in a few left the potential's cell as it was.", "In our tests the cohesive energies of 22 transition metals missed by 0.4 eV per atom on average, and a compound carries its elements' errors in proportion.", "The states at the Fermi level are averaged over about 0.1 eV.", "A label such as Y1 counts that element's sites, in the structure's order.", "The formation energy is relative to hcp Y (ferromagnetic in r²SCAN, unlike the real metal; the moments lower that metal by about 40 meV per Y atom) and α-Ga."], "values": {"formation_energy_eV_per_atom": -0.732, "energy_above_hull_meV_per_atom": 39, "cohesive_energy_eV_per_atom": 4.05, "band_gap_eV": 0.0, "states_at_fermi_level_per_eV_per_atom": 0.49, "unenhanced_sommerfeld_coefficient_mJ_per_K2_per_mol_of_atoms": 1.15, "density_g_per_cm3": 6.05, "volume_Å3_per_atom": 21.11, "magnetic_order": "none", "dimensions_of_bonding": 3, "is_polar": false, "nearest_neighbours_Å": {"Ga–Ga": 2.63, "Y–Ga": 2.9}, "neighbours": {"Y1": "9 Ga at 2.90 to 3.29 Å", "Y2": "10 Ga at 3.00 to 3.27 Å", "Ga1": "6 Ga (2 at 2.71, 2 at 2.81 and 2 at 3.33 Å) and 5 Y (1 at 2.90 and 4 at 3.05 Å)", "Ga2": "4 Ga (2 at 2.63, 1 at 2.81 and 1 at 3.01 Å) and 6 Y at 2.96 to 3.16 Å", "Ga3": "4 Ga (2 at 2.63, 1 at 2.71 and 1 at 3.33 Å) and 6 Y at 2.99 to 3.29 Å"}, "shortest_distances_of_other_pairs_Å": {"Y–Y": 3.75}, "lowest_mixture_of_other_formulas": [{"formula": "YGa2", "space_group": "P6/mmm", "share_of_atoms": 0.75, "formation_energy_eV_per_atom": -0.773, "structure_is_from": "the Materials Project"}, {"formula": "YGa", "space_group": "Cmcm", "share_of_atoms": 0.25, "formation_energy_eV_per_atom": -0.764, "structure_is_from": "the Materials Project"}], "energy_above_that_mixture_meV_per_atom": 39}, "structure": {"cell": {"a": 9.311, "b": 7.571, "c": 9.581}, "sites": [["Y", "4c", 0, 0.1506, 0.25], ["Y", "8e", 0.2987, 0, 0], ["Ga", "4c", 0, 0.5342, 0.25], ["Ga", "8f", 0, 0.1851, 0.5574], ["Ga", "8g", 0.2011, 0.7939, 0.25]], "relaxed_in": "r²SCAN", "before_relaxation": {"source": "a guess, made by putting other elements into another crystal's structure, and relaxing or resizing it with learned potentials", "space_group": "Cmcm", "cell": {"a": 9.336, "b": 7.615, "c": 9.533}, "sites": [["Y", "4c", 0, 0.152, 0.25], ["Y", "8e", 0.2972, 0, 0], ["Ga", "4c", 0, 0.5361, 0.25], ["Ga", "8f", 0, 0.1877, 0.5589], ["Ga", "8g", 0.1997, 0.7926, 0.25]]}}, "notes_on_the_results": {"notes": ["Another structure of this formula, one built by analogy with a form of Tb₃Ga₅, in space group Pnma, lies 9 meV per atom below the crystal. That structure has a formation energy of −0.741 eV per atom and 21.1 Å³ per atom, and is listed with 32 atoms in its primitive cell. On its own mesh of k-points, that structure's gap is zero in r²SCAN.", "The relaxed crystal is itself among the listed phases, one built by analogy with a form of Y₃In₅.", "No lower state came from starting with parallel or opposed spins."]}, "run_times": {"relaxation_and_ground_state": ["The learned potential PET-MAD, first guess at the structure, which DFT may not use (16 atoms): 15 s on 4 vCPUs (Intel Xeon).", "r²SCAN single point, 2 runs (16 atoms): 13 s (96 k-points, light settings) and 25 s (32 k-points, spin-polarised) on 4 vCPUs.", "r²SCAN single point, 9 runs: from 9 s to 16 s (both of those: 16 atoms, 96 k-points, spin-polarised, light settings) on 16 vCPUs (AMD EPYC), summing to 1.9 min.", "r²SCAN relaxation (16 atoms, 108 k-points, 5 steps): 12 s on 16 vCPUs (AMD EPYC).", "r²SCAN single point with band energies (16 atoms, 144 k-points, bands at 147 k-points): 19 s on 16 vCPUs (AMD EPYC).", "Together these used 41 vCPU-minutes."]}}